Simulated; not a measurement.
{"material": "amorphous SiO₂/largely crystalline HfO₂ with an oxide layer of 75% P and 25% Po", "family": "dipole layers between amorphous silica and largely crystalline hafnia", "design": {"dopant": "P", "codopant": "Po", "share": 25}, "added_cations_1e14_per_cm2": {"P": 5.44, "Po": 1.81}, "method": "Learned potentials made this structure. NEP89 quenched the two films, and PET-MAD relaxed them, and then, with every mass set to 25 u, melted the middle of the stack at 5000 K, held it at 3200 K for 4.5 ps, cooled it to 1400 K in 9 ps and then to 100 K, and relaxed it. r²SCAN at 500 eV (PAW, Γ point, dipole correction) then relaxed it for up to 12 steps, towards 0.12 eV/Å. Atoms tagged 0 stayed where the potentials put them, and those tagged 2 moved as one body. The undoped stacks' and crystalline oxides' values were calculated beforehand in the DFT code, with the same PAW files. A threshold shift is the vacuum step of a blank, which is the same stack with a layer of HfO₂, less this stack's. In trials with P alone, no chain of bonds joined the silica to the hafnia in 3 of 16 cells. The shift of such a cell is that of two separate faces with the oxide between them, and not of a bonded gate stack.", "check_against_measurements": "This method missed its check: for six elements, differences between mean shifts were 0.32 V off, where 0.25 was allowed and predicting no change gives 0.44. That supports a large change's direction, and not its size. The other quantities are unchecked. No measured shift was compared for P. No measured shift was compared for Po.", "limits": "There is no silicon channel, gate metal or fixed charge, and the layer was put at the interface by hand. The potentials have no explicit long-range electrostatics. PET-MAD's energies favour large dipoles more than r²SCAN's do, so it probably exaggerates differences between layers. The slab's free faces can set its gap. The melt's height is fixed by an assumed volume for each oxide, which the added thickness mostly repeats.", "note": "This is one small glass. Its step scatters from glass to glass by 0.6 to 1.2 V, depending on the layer, so only the mean of many is a prediction. A state's shares are as the DFT code divides it among the atoms, and another division would give other shares.", "zero_of_the_shifts": "The blank only adds HfO₂ to HfO₂, which should shift nothing, yet its vacuum step lies 0.26 ± 0.05 V from that of the stack with no layer, for an unknown cause. So the zero of these shifts is unsure by about that much, and those from the blank were mostly more negative than the measured ones.", "threshold_shift_of_all_cells_V": {"mean": -1.216, "standard_error": 0.086, "cells": 121, "mean_from_the_stack_with_no_layer": -0.967}, "r2SCAN": {"vacuum_step_hafnia_less_silica_eV": 0.313, "slab_gap_eV": 3.356, "highest_filled_state_shares": {"Si": 0.0, "O": 0.95, "Hf": 0.04, "P": 0.01, "Po": 0.0}, "lowest_empty_state_shares": {"Si": 0.01, "O": 0.47, "Hf": 0.04, "P": 0.03, "Po": 0.45}, "threshold_shift_V": -1.918, "largest_force_left_eV_per_angstrom": 0.104, "dopants": {"P": {"effective_coordination_number": 3.89, "oxygen_bond_angstrom": 1.539, "share_of_its_oxygens_on_Si": 0.22, "share_of_its_oxygens_on_Hf": 0.52}, "Po": {"effective_coordination_number": 3.95, "oxygen_bond_angstrom": 2.089, "share_of_its_oxygens_on_Si": 0.11, "share_of_its_oxygens_on_Hf": 0.56}}, "Si_O_Si_bridges": 45, "oxygens_on_one_Si": 6, "O_O_bonds": 0}, "structure_from_the_learned_potentials": {"cell_angstrom": [10.5, 10.5, 30.0], "elements": "Si Si O O Si O O Si O Si Si Si O O O O Si Si O O O O Si O O O O O Si O Si O O O O O Si O Si O Si O O O O O O O O O Si O Si Si Si Si O Si O O O O O Si Si O O O O O O Si O Hf O Hf O O O O O O O O O Hf O Hf Hf O O O O O O Hf Hf O Hf Hf O O O O O O Hf Hf O Hf Hf Hf O O Hf O Hf O O Hf O Hf O O Hf Hf O Hf O O O O O O Hf O O O O Hf O Hf O O O O O O O O O O O O P P O O Po P O O O P O O O Po O P P", "tags": "011000010001101000101101010110100101011010111000000101110001111011010101222121111121211212211212111121122221112122212222222212112221112211221111111111111111111111111111111", "positions_angstrom": [[4.136, 7.156, 6.251], [6.42, 9.607, 13.164], [7.536, 2.421, 10.873], [8.192, 3.64, 8.569], [0.783, 10.255, 5.903], [3.46, 0.611, 8.935], [5.888, 6.121, 8.469], [4.42, 7.833, 11.912], [10.328, 5.417, 7.847], [1.398, 2.364, 6.396], [1.23, 7.497, 5.822], [6.825, 6.778, 12.856], [7.317, 6.87, 11.282], [1.045, 3.868, 5.972], [2.424, 2.889, 9.728], [9.166, 0.664, 8.768], [3.33, 0.616, 7.327], [4.938, 7.411, 8.866], [5.148, 9.269, 12.179], [4.761, 0.127, 6.788], [7.461, 0.274, 12.643], [8.396, 3.939, 15.704], [5.347, 4.935, 7.447], [3.303, 1.215, 11.534], [4.253, 4.158, 8.356], [7.25, 8.241, 13.466], [7.31, 9.97, 7.004], [1.221, 6.833, 9.922], [8.788, 6.45, 10.79], [4.71, 5.647, 6.131], [8.597, 3.393, 10.101], [0.608, 2.029, 7.777], [0.932, 1.259, 5.267], [1.095, 0.653, 10.014], [3.703, 7.352, 7.809], [3.083, 5.318, 10.527], [5.804, 9.42, 7.072], [4.634, 3.407, 10.951], [8.327, 4.258, 14.179], [8.168, 1.87, 6.622], [10.489, 1.494, 9.175], [9.794, 10.191, 6.499], [3.67, 0.968, 14.556], [5.632, 1.917, 12.703], [2.804, 7.623, 12.018], [0.265, 6.257, 5.378], [1.03, 7.616, 7.451], [5.348, 8.243, 6.004], [2.071, 10.156, 6.921], [5.714, 8.797, 8.576], [7.937, 3.423, 6.995], [10.045, 2.69, 10.153], [8.584, 0.428, 7.246], [2.579, 1.3, 10.093], [3.614, 3.982, 9.829], [2.111, 6.395, 11.19], [6.418, 3.913, 6.819], [10.377, 4.962, 6.285], [2.784, 7.264, 5.394], [4.584, 7.449, 10.377], [9.695, 6.875, 12.136], [8.81, 4.842, 10.769], [8.074, 2.855, 13.336], [0.256, 6.779, 8.616], [4.221, 2.414, 12.163], [7.378, 5.489, 13.642], [2.973, 2.084, 6.698], [9.333, 7.145, 9.425], [0.846, 8.879, 5.051], [1.264, 5.629, 12.381], [8.918, 4.305, 6.04], [7.206, 1.891, 12.376], [3.513, 0.38, 24.885], [10.133, 7.377, 23.421], [5.999, 2.128, 23.121], [9.116, 5.79, 20.61], [5.997, 5.627, 23.128], [4.779, 7.328, 21.284], [0.399, 2.183, 16.643], [5.119, 9.898, 19.203], [3.794, 7.838, 18.803], [9.65, 2.457, 18.71], [0.748, 9.126, 23.129], [0.739, 2.178, 20.624], [0.746, 5.628, 23.134], [0.698, 8.174, 16.099], [0.761, 0.512, 18.481], [2.22, 2.128, 24.513], [5.65, 1.23, 19.882], [8.762, 3.876, 24.89], [8.722, 2.133, 22.925], [1.014, 8.178, 18.089], [2.154, 10.302, 20.594], [3.475, 2.135, 22.929], [9.863, 0.052, 21.148], [10.133, 3.877, 23.418], [2.516, 1.684, 21.091], [7.597, 5.108, 19.468], [0.576, 9.254, 19.869], [9.159, 2.032, 20.712], [5.998, 9.126, 23.126], [2.853, 5.637, 17.206], [9.531, 3.935, 21.334], [3.474, 9.125, 22.932], [3.511, 3.877, 24.887], [8.72, 5.626, 22.933], [2.219, 5.626, 24.518], [3.792, 8.952, 20.634], [0.228, 5.787, 19.452], [8.108, 8.998, 20.957], [2.219, 9.126, 24.516], [3.691, 3.634, 18.143], [8.762, 0.38, 24.88], [8.76, 7.377, 24.891], [7.468, 9.126, 24.514], [1.972, 7.872, 20.54], [10.136, 0.378, 23.412], [6.32, 3.876, 24.939], [3.47, 5.626, 22.931], [7.47, 2.128, 24.51], [3.51, 7.376, 24.886], [4.886, 0.378, 23.415], [6.323, 0.379, 24.939], [1.07, 3.876, 24.945], [2.063, 6.462, 19.087], [7.468, 5.626, 24.516], [7.24, 0.28, 20.828], [5.53, 5.607, 20.303], [1.073, 0.378, 24.939], [1.07, 7.379, 24.949], [6.32, 7.378, 24.942], [3.465, 5.575, 14.742], [3.76, 2.295, 19.738], [4.496, 0.403, 21.386], [4.882, 3.877, 23.414], [8.722, 9.123, 22.931], [5.332, 4.028, 21.316], [2.615, 7.719, 15.86], [0.748, 2.129, 23.126], [4.883, 7.375, 23.415], [7.338, 7.18, 20.739], [4.99, 8.718, 17.496], [9.877, 7.779, 21.112], [3.419, 5.082, 19.658], [0.281, 6.943, 14.395], [8.714, 0.14, 16.798], [1.4, 2.01, 14.319], [0.665, 9.981, 15.381], [5.211, 6.744, 12.804], [5.699, 9.979, 14.575], [5.932, 1.794, 15.508], [5.449, 4.841, 18.28], [5.429, 2.352, 18.06], [1.699, 2.977, 18.379], [5.026, 0.655, 15.376], [0.54, 2.001, 18.226], [8.963, 9.222, 18.92], [9.204, 8.186, 16.606], [7.156, 3.629, 17.962], [2.845, 2.352, 14.683], [3.173, 2.966, 16.006], [4.451, 10.421, 16.597], [9.832, 4.76, 13.576], [8.477, 9.243, 17.428], [6.992, 8.902, 17.44], [7.354, 2.464, 19.715], [4.866, 7.018, 16.364], [10.028, 1.111, 15.241], [3.402, 3.105, 13.409], [3.488, 6.401, 15.948], [0.025, 6.074, 13.198]]}, "structure_after_r2SCAN": {"cell_angstrom": [10.5, 10.5, 30.0], "elements": "Si Si O O Si O O Si O Si Si Si O O O O Si Si O O O O Si O O O O O Si O Si O O O O O Si O Si O Si O O O O O O O O O Si O Si Si Si Si O Si O O O O O Si Si O O O O O O Si O Hf O Hf O O O O O O O O O Hf O Hf Hf O O O O O O Hf Hf O Hf Hf O O O O O O Hf Hf O Hf Hf Hf O O Hf O Hf O O Hf O Hf O O Hf Hf O Hf O O O O O O Hf O O O O Hf O Hf O O O O O O O O O O O O P P O O Po P O O O P O O O Po O P P", "tags": "011000010001101000101101010110100101011010111000000101110001111011010101222121111121211212211212111121122221112122212222222212112221112211221111111111111111111111111111111", "positions_angstrom": [[4.136, 7.156, 6.251], [6.431, 9.623, 13.124], [7.582, 2.478, 10.926], [8.192, 3.64, 8.569], [0.783, 10.255, 5.903], [3.46, 0.611, 8.935], [5.888, 6.121, 8.469], [4.374, 7.89, 11.891], [10.328, 5.417, 7.847], [1.398, 2.364, 6.396], [1.23, 7.497, 5.822], [6.788, 6.8, 12.742], [7.285, 6.918, 11.164], [1.045, 3.868, 5.972], [2.426, 2.894, 9.718], [9.166, 0.664, 8.768], [3.33, 0.616, 7.327], [4.938, 7.411, 8.866], [5.128, 9.313, 12.156], [4.761, 0.127, 6.788], [7.483, 0.287, 12.618], [8.222, 4.258, 15.704], [5.347, 4.935, 7.447], [3.322, 1.22, 11.518], [4.253, 4.158, 8.356], [7.248, 8.241, 13.369], [7.31, 9.97, 7.004], [1.219, 6.82, 9.912], [8.774, 6.493, 10.741], [4.71, 5.647, 6.131], [8.617, 3.423, 10.104], [0.608, 2.029, 7.777], [0.932, 1.259, 5.267], [1.097, 0.659, 10.012], [3.703, 7.352, 7.809], [3.084, 5.32, 10.531], [5.804, 9.42, 7.072], [4.654, 3.407, 10.925], [8.256, 4.331, 14.158], [8.168, 1.87, 6.622], [10.489, 1.498, 9.178], [9.794, 10.191, 6.499], [3.763, 0.969, 14.48], [5.653, 1.923, 12.678], [2.764, 7.644, 12.01], [0.265, 6.257, 5.378], [1.03, 7.616, 7.451], [5.348, 8.243, 6.004], [2.071, 10.156, 6.921], [5.714, 8.797, 8.576], [7.937, 3.423, 6.995], [10.06, 2.707, 10.142], [8.584, 0.428, 7.246], [2.582, 1.31, 10.092], [3.616, 3.987, 9.832], [2.101, 6.392, 11.191], [6.418, 3.913, 6.819], [10.377, 4.962, 6.285], [2.784, 7.264, 5.394], [4.507, 7.505, 10.349], [9.668, 6.896, 12.092], [8.836, 4.889, 10.715], [8.069, 2.845, 13.436], [0.256, 6.779, 8.616], [4.245, 2.42, 12.146], [7.332, 5.47, 13.428], [2.973, 2.084, 6.698], [9.336, 7.192, 9.381], [0.846, 8.879, 5.051], [1.226, 5.614, 12.347], [8.918, 4.305, 6.04], [7.234, 1.912, 12.417], [3.586, 0.444, 24.801], [10.206, 7.442, 23.338], [6.072, 2.192, 23.038], [9.177, 5.859, 20.539], [6.069, 5.691, 23.045], [4.847, 7.394, 21.206], [0.321, 2.228, 16.564], [5.236, 9.985, 19.161], [3.873, 7.91, 18.758], [9.662, 2.508, 18.633], [0.82, 9.19, 23.046], [0.784, 2.212, 20.472], [0.818, 5.693, 23.051], [0.817, 8.116, 16.061], [0.796, 0.559, 18.362], [2.293, 2.193, 24.43], [5.712, 1.353, 19.843], [8.834, 3.941, 24.806], [8.795, 2.197, 22.842], [1.153, 8.201, 18.01], [2.235, 10.367, 20.471], [3.548, 2.199, 22.846], [9.938, 0.094, 21.055], [10.205, 3.942, 23.335], [2.534, 1.736, 21.044], [7.674, 5.208, 19.353], [0.649, 9.313, 19.807], [9.178, 2.094, 20.636], [6.07, 9.191, 23.042], [2.934, 5.668, 17.16], [9.59, 3.993, 21.234], [3.546, 9.19, 22.849], [3.584, 3.942, 24.804], [8.792, 5.691, 22.85], [2.292, 5.691, 24.434], [3.867, 9.028, 20.584], [0.299, 5.85, 19.388], [8.186, 9.079, 20.889], [2.291, 9.19, 24.433], [3.736, 3.674, 18.109], [8.834, 0.444, 24.796], [8.833, 7.442, 24.808], [7.54, 9.19, 24.43], [2.045, 7.933, 20.492], [10.208, 0.442, 23.329], [6.393, 3.941, 24.856], [3.543, 5.691, 22.848], [7.542, 2.193, 24.426], [3.583, 7.441, 24.803], [4.958, 0.442, 23.332], [6.395, 0.444, 24.856], [1.143, 3.94, 24.862], [2.138, 6.513, 19.066], [7.54, 5.69, 24.433], [7.346, 0.381, 20.731], [5.598, 5.672, 20.238], [1.145, 0.443, 24.856], [1.143, 7.444, 24.866], [6.392, 7.442, 24.858], [3.809, 5.439, 14.782], [3.76, 2.37, 19.703], [4.558, 0.478, 21.312], [4.955, 3.942, 23.33], [8.794, 9.188, 22.848], [5.435, 4.064, 21.206], [2.65, 7.567, 15.601], [0.82, 2.194, 23.042], [4.955, 7.44, 23.332], [7.418, 7.264, 20.663], [5.104, 8.786, 17.507], [9.948, 7.845, 21.03], [3.495, 5.14, 19.616], [0.244, 6.942, 14.335], [8.793, 0.079, 16.655], [1.47, 1.942, 14.257], [0.854, 9.929, 15.372], [5.179, 6.776, 12.723], [5.76, 9.973, 14.555], [6.011, 1.782, 15.482], [5.505, 4.896, 18.209], [5.459, 2.408, 18.022], [1.716, 3.058, 18.237], [5.088, 0.658, 15.348], [0.567, 2.059, 18.17], [9.073, 9.244, 18.832], [9.316, 8.134, 16.552], [7.205, 3.718, 17.912], [2.897, 2.324, 14.636], [3.21, 2.929, 15.956], [4.483, 10.432, 16.552], [9.78, 4.763, 13.534], [8.584, 9.206, 17.351], [7.102, 8.868, 17.38], [7.395, 2.588, 19.675], [4.92, 7.127, 16.344], [10.172, 0.999, 15.202], [3.424, 3.12, 13.369], [3.631, 6.366, 15.901], [-0.021, 6.071, 13.157]]}, "run_times": ["melt and quench of 2 cells with the learned potential PET-MAD, 64 runs (171 atoms): 2,550 to 6,141 s each on 4 vCPUs (AMD EPYC, Intel Xeon).", "r²SCAN relaxation, 126 runs (171 atoms): 370 to 3,231 s each on 16 vCPUs (AMD EPYC, Intel Xeon).", "HSE06 single point, 4 runs (171 atoms): 713 to 1,000 s each on 16 vCPUs (AMD EPYC)."]}